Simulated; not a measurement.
{"formula": "Ca3Ga2P4", "space_group": "C2/c", "property": "point defect", "of": {"defect": "Li on Ca's site", "site": ["Ca", "8f", 0.1215, 0.3728, 0.9759]}, "method": {"name": "DD-RSH-CAM supercell at one k-point, with the atoms held where r²SCAN left them after a search in PBEsol, and corrected for its size", "program": "VASP 6.6.1, with our DFT code for the band gap and the permittivities, and pydefect 0.10.1 for the correction", "known_error": "Four deep acceptors' levels were 0.4 to 1.2 eV deeper than measured."}, "notes": ["Only the nearest neighbours are listed, so longer bonds may be left out.", "A shallow level's depth isn't the hybrid's own, since the model takes its mass and permittivity from the study in r²SCAN.", "The remaining notes are on the crystal's structure and ground state.", "The gap in r²SCAN is typically 20 to 30% too narrow, by our tests."], "caution": "Some of these results are doubtful; see the notes after them.", "values": {"host_band_gap_eV": 1.83, "stable_charges": [0, -1], "transition_levels": [{"charges": "0/-1", "above_valence_band_eV": 0.01, "below_conduction_band_eV": 1.82, "kind": "shallow acceptor"}]}, "structure": {"cell": {"a": 12.619, "b": 9.851, "c": 6.454, "beta": 91.02}, "sites": [["Ca", "4e", 0, 0.1004, 0.25], ["Ca", "8f", 0.1215, 0.3728, 0.9759], ["Ga", "8f", 0.2026, 0.1213, 0.5918], ["P", "8f", 0.1141, 0.3279, 0.4785], ["P", "8f", 0.1539, 0.088, 0.9382]], "relaxed_in": "r²SCAN", "starting_structure": "a calculated one from the Materials Project"}, "ground_state": {"method": "r²SCAN", "program": "our DFT code", "energy_above_hull_meV_per_atom": 0, "magnetic_order": "none"}, "notes_on_the_results": {"notes": ["Charges from +1 to −1 were calculated, in a supercell of 54 atoms whose images lie 9.9 Å apart. There, at one mean-value k-point, away from Γ, VASP relaxed eight defect structures with PBEsol, and then, with r²SCAN, the best at each charge that the defect held. A relaxation stops, often at its first step in the second functional, once it is predicted to gain under 4 meV more in the first or 8 meV in the second, and that gain is counted. One that runs out of steps may have up to 50 meV left. The size correction (after Kumagai and Oba) uses a static permittivity of 15 to 24 by axis. Of two sites it is on the one that is lowest at a charge of −1, by 0.03 eV in PBEsol. Its other charges were started only there, and on another site its levels may differ.", "VASP then ran DD-RSH-CAM on two of the defect's structures and on the perfect cell, with the atoms held. Those are the states that were stable in r²SCAN or might become so, and the hybrid hasn't tested any other charge. The valence-band top is the perfect cell's highest level, moved by r²SCAN's step from its k-point to the true top, and the gap of 1.8 eV is DD-RSH-CAM's by our DFT code. DD-RSH-CAM's share of exact exchange falls from 100% at short range to 12% at long range, which is the inverse of the crystal's electronic permittivity, and is half way between at 0.4 Å.", "As the Fermi level rises through the gap, the defect's charge goes from 0 to −1. (0/−1) is shallow: no deeper state of its hole was found, and a hydrogen-like model with a calculated band mass of 0.35 free-electron masses binds it by roughly 0.014 eV. No positive state was found to be stable in the gap.", "Counting from the valence-band top, the study from r²SCAN's energies, in HSE06's gap of 1.7 eV, has (0/−1) shallow, about 0.014 eV from the valence-band top by a hydrogen-like model.", "At a charge of −1, it has 5 P at 2.65 to 3.31 Å and 1 Ga at 3.27 Å, where Ca had 6 P at 2.85 to 3.28 Å and 1 Ga at 3.34 Å (of which 1 P is now 3.51 Å away).", "In DD-RSH-CAM some of the charge is in a band at a charge of 0, so that state is left out.", "These further numbers aren't settled. A state at a charge of 0 isn't counted, since some of the charge is in a band. If it is counted, then by DD-RSH-CAM's own states, at 0 and −1, (0/−1) lies 0.14 eV inside the valence band. The energy of so spread a hole depends on the cell. At its one k-point, the perfect crystal's highest filled level lies 0.47 eV below the valence-band top, and the hole gains up to 0.20 eV by exchange with itself."]}, "run_times": {"this_property": ["Our DFT code, r²SCAN DFPT permittivity and Born charges with their ground state (18 atoms, 72 k-points, further k-points of its own for the field's response): 2.0 min on 16 vCPUs (AMD EPYC).", "Our DFT code, RPA@r²SCAN dielectric matrix at one q-point with its ground state (18 atoms, 2 k-points, 1,673 empty bands, 150 eV screening cutoff): 2.0 min on 16 vCPUs (Intel Xeon).", "Our DFT code, DD-RSH-CAM single point (18 atoms, 50 k-points): 2.3 min on 32 vCPUs (AMD EPYC).", "Our DFT code, DD-RSH-CAM's screened stand-in single point with band energies (18 atoms, 50 k-points, bands at 3 k-points): 3.2 min on 32 vCPUs (AMD EPYC).", "Our DFT code, r²SCAN single point (18 atoms, 24 k-points): 9 s on 4 vCPUs (AMD EPYC).", "Our DFT code, HSE06 single point with band energies (18 atoms, 50 k-points, bands at 3 k-points): 3.1 min on 32 vCPUs (AMD EPYC).", "Our DFT code, r²SCAN single point with band energies (18 atoms, 50 k-points, bands at 4 k-points): 15 s on 4 vCPUs (AMD EPYC).", "Our DFT code, r²SCAN DFPT Γ-point phonons, permittivity and Born charges with their ground state (18 atoms, 72 k-points, further k-points of its own for the field's response): 3.2 min on 16 vCPUs (AMD EPYC).", "pydefect, finite-size charge corrections, 8 runs: 2 to 3 s each on 4 vCPUs, summing to 17 s.", "Its runs, timed or not, include those on the perfect crystal, and the semilocal search for the defect's structures."]}}